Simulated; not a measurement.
{"formula": "Tl2Cu2HfS4", "space_group": "C2/m", "property": "effective masses", "method": {"name": "r²SCAN without spin–orbit coupling or phonons, as the bare bands' conductivity masses, averaged over each edge's carriers at 300 K", "program": "The DFT code and BoltzTraP2 26.3.1"}, "notes": ["A carrier's mass is the harmonic mean over directions.", "The distance to the next band is the least at one k-point, among the states within 0.1 eV of the edge.", "Spin–orbit coupling on its heavy atoms can change the masses markedly.", "Coordinates of k are in the reciprocal axes of the conventional cell.", "The remaining notes are on the crystal's structure and ground state.", "r²SCAN puts Cu's and Ag's filled d levels too high, so such a compound's gap is typically 0.6 to 1.1 eV too narrow, and can close."], "caution": "Some of these results are doubtful; see the notes after them.", "values": {"electron_mass_mₑ": 0.49, "electron_masses_by_direction_mₑ": {"along b": 0.33, "at 10° from c": 0.57, "at 10° from the normal to the bc plane": 0.72}, "electron_density_of_states_mass_mₑ": 0.8, "effective_density_of_conduction_states_at_300_K_per_cm3": 1.8e+19, "conduction_bottom_at": "Γ", "distance_to_the_next_conduction_band_eV": 0.75, "hole_mass_mₑ": 1.1, "hole_masses_by_direction_mₑ": {"along b": 0.48, "along a": 1.7, "normal to the ab plane": 46}, "hole_density_of_states_mass_mₑ": 2.3, "effective_density_of_valence_states_at_300_K_per_cm3": 8.9e+19, "valence_top_at": "Γ", "distance_to_the_next_valence_band_eV": 0.28}, "structure": {"cell": {"a": 13.848, "b": 3.763, "c": 7.702, "beta": 108.88}, "sites": [["Tl", "4i", 0.141, 0, 0.5722], ["Cu", "4i", 0.3189, 0, 0.0158], ["Hf", "2a", 0, 0, 0], ["S", "4i", 0.1935, 0, 0.1718], ["S", "4i", 0.4824, 0, 0.2172]], "relaxed_in": "r²SCAN", "starting_structure": "a calculated one, made by putting other elements into a structure from the Materials Project or the Crystallography Open Database and relaxing it with the learned potential PET-OMat"}, "ground_state": {"method": "r²SCAN", "program": "dft", "energy_above_hull_meV_per_atom": 5, "magnetic_order": "none"}, "notes_on_the_results": {"notes": ["HSE06 puts the conduction bottom at zone-boundary point k = (0.5, 0.5, 0), so the electrons' masses may differ from these.", "With spin–orbit coupling the conduction bottom is at the zone-boundary point k = (0.5, 0.5, 0), so the electrons' masses may differ from these.", "The gap of these bands, 0.59 eV, is well under HSE06's with spin–orbit coupling, 1.07, so their edges may be other states than the real ones, or have other shapes."], "on_the_method": {"known_error": "These bands' gap is far from HSE06's, which our tests don't cover, and a light band's mass can then be off by a factor of two or more."}}, "run_times": {"this_property": ["r²SCAN single point with band energies (9 atoms, 135 k-points, bands at 86 k-points): 34 s on 4 vCPUs (Intel Xeon).", "r²SCAN single point with band energies, 4 runs (9 atoms, 135 k-points): from 6 s (bands at 285 k-points) to 29 s (bands at 320 k-points) on 16 vCPUs, summing to 69 s.", "BoltzTraP2, band interpolation and Boltzmann transport (9 atoms, 5 bands, 605 irreducible k-points): 9 s on 4 vCPUs (AMD EPYC).", "Together these used 21 vCPU-minutes."]}}